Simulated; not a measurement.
{"formula": "C5H10Cl2CuN4", "space_group": "P-1", "property": "orbital make-up of the electronic states", "method": {"name": "r²SCAN+rVV10, with Löwdin's projections of the states", "program": "our DFT code", "known_error": "In our tests on 61 crystals, our DFT code and VASP agreed within 0.05 eV on a centre and 1 point on a share nine times in ten, but another choice of orbitals often changes a share by 10 to 60% of itself, and typically moves a centre by 0.1 eV, or by 0.3 for an early metal's d and 0.7 for a metal's p."}, "notes": ["Our DFT code projects the states on free atoms' orbitals, made orthogonal by Löwdin's method, and our own script averages over energy, so counts and shares are approximate.", "A shell's centre is the mean energy of the middle 80% of its filled states, over all its element's atoms, and its marks are the means around their 10% and 90% points. Its count includes its share of the bonds, so a formally empty shell has one too.", "What a shell has below the lowest energy that is counted, as in the 2s bands of N, O and F, is left out, so its count can be short.", "Energies are from the valence-band top, and states are counted down to −12 eV. A shell may have gaps between its marks, so its centre is a mean and needn't be a level. Weight in a distant band can pull a mark far out, and the centre too.", "The shares of the highest filled and the lowest empty state are means over any states that are degenerate with them. Those within 0.3 eV can differ, since a flatter band nearby can outweigh that state.", "The rest of the states lies in shells that aren't named, such as most elements' outer s, or in no orbital, as between the atoms. Most metals' empty p shells aren't projected on, so their neighbours' counts and shares take in part of that weight.", "The remaining notes are on the crystal's structure and ground state.", "r²SCAN binds monovalent Cu in halides too weakly against divalent Cu and the metal, by 0.3 to 0.5 eV for each Cu atom in our tests against measurement. So it makes the real CuCl, CuBr and CuI unstable, and halides with less Cu too stable.", "Without a U, the gap in r²SCAN+rVV10 of a compound with moments on an open d shell can be several times too narrow.", "r²SCAN+rVV10 can choose the wrong magnetic order, or give one to a crystal that really has none."], "caution": "The crystal's structure or ground state is in some doubt; see the notes after the results.", "values": {"filled_shells": {"Cu 3d": {"electrons_per_atom": 9.3, "centre_eV": -2.1, "lower_mark_eV": -4.0, "upper_mark_eV": -0.5}, "C 2p": {"electrons_per_atom": 2.8, "centre_eV": -4.45, "lower_mark_eV": -7.5, "upper_mark_eV": -2.5}, "N 2p": {"electrons_per_atom": 3.0, "centre_eV": -4.89, "lower_mark_eV": -9.9, "upper_mark_eV": -2.1}, "H 1s": {"electrons_per_atom": 0.7, "centre_eV": -4.65, "lower_mark_eV": -8.6, "upper_mark_eV": -2.9}, "Cl 3p": {"electrons_per_atom": 5.5, "centre_eV": -2.12, "lower_mark_eV": -4.2, "upper_mark_eV": -0.4}}, "shares_within_0.3_eV_of_the_valence_band_top_percent": {"Cl 3p": 56, "Cu 3d": 35, "N 2p": 4, "C 2p": 1, "the rest": 3}, "shares_within_0.3_eV_of_the_conduction_band_bottom_percent": {"Cu 3d": 53, "Cl 3p": 36, "N 2p": 5, "C 2p": 1, "the rest": 5}, "shares_of_the_highest_filled_state_percent": {"Cl 3p": 61, "Cu 3d": 26, "N 2p": 8, "C 2p": 1, "the rest": 4}, "shares_of_the_lowest_empty_state_percent": {"Cu 3d": 56, "Cl 3p": 33, "N 2p": 4, "the rest": 6}, "other_spins_edge_below_the_valence_band_top_eV": 0.0, "other_spins_edge_above_the_conduction_band_bottom_eV": 2.26, "top_and_bottom_have_opposite_spins": true}, "structure": {"cell": {"a": 5.977, "b": 9.313, "c": 9.487, "alpha": 107.23, "beta": 106.52, "gamma": 97.24}, "sites": [["Cu", "2i", 0.226, 0.4094, 0.4933], ["C", "2i", 0.0781, 0.7237, 0.0279], ["C", "2i", 0.0588, 0.1897, 0.8755], ["C", "2i", 0.1333, 0.2767, 0.7768], ["C", "2i", 0.2754, 0.154, 0.9782], ["C", "2i", 0.415, 0.1224, 0.3925], ["N", "2i", 0.0347, 0.0863, 0.2844], ["N", "2i", 0.1086, 0.9605, 0.2363], ["N", "2i", 0.2292, 0.1914, 0.3844], ["N", "2i", 0.3432, 0.9759, 0.3], ["H", "2i", -0.0222, 0.2995, 0.7002], ["H", "2i", 0.044, 0.3835, 0.0577], ["H", "2i", 0.1401, 0.7902, 0.9633], ["H", "2i", 0.2312, 0.6967, 0.1015], ["H", "2i", 0.2299, 0.2124, 0.7076], ["H", "2i", 0.2211, 0.0827, 0.0409], ["H", "2i", 0.2534, 0.3879, 0.8546], ["H", "2i", 0.3765, 0.0948, 0.9095], ["H", "2i", 0.3913, 0.2631, 0.0646], ["H", "2i", 0.4028, 0.8194, 0.5357], ["Cl", "2i", 0.1663, 0.6264, 0.655], ["Cl", "2i", 0.4009, 0.5465, 0.3312]], "relaxed_in": "r²SCAN+rVV10", "starting_structure": "a measured one from the Crystallography Open Database"}, "ground_state": {"method": "r²SCAN+rVV10", "program": "our DFT code", "energy_above_hull_meV_per_atom": 276, "magnetic_order": "ferromagnetic", "kind_of_order_is_decided_in_this_method": false}, "notes_on_the_results": {"notes": ["The remaining notes are on the crystal's structure and ground state.", "Its volume ends 7% smaller than in the measured structure from which it began. The calculation leaves out thermal and zero-point expansion.", "The magnetic order is undecided, since the lowest states are too close to rank with confidence."]}, "run_times": {"this_property": ["Our DFT code, r²SCAN+rVV10 single point with density of states (44 atoms, 45 k-points, 490-point k-mesh for the density of states, spin-polarised): 5.3 min on 16 vCPUs (AMD EPYC)."]}}